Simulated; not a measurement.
{"formula": "ZrCrCo", "space_group": "Amm2", "property": "orbital make-up of the electronic states", "method": {"name": "r²SCAN, with Löwdin's projections of the states", "program": "our DFT code", "known_error": "In our tests on 61 crystals, our DFT code and VASP agreed within 0.05 eV on a centre and 1 point on a share nine times in ten, but another choice of orbitals often changes a share by 10 to 60% of itself, and typically moves a centre by 0.1 eV, or by 0.3 for an early metal's d and 0.7 for a metal's p."}, "notes": ["Our DFT code projects the states on free atoms' orbitals, made orthogonal by Löwdin's method, and our own script averages over energy, so counts and shares are approximate.", "A shell's centre is the mean energy of the middle 80% of its filled states, over all its element's atoms, and its marks are the means around their 10% and 90% points. Its count includes its share of the bonds, so a formally empty shell has one too.", "Energies are from the Fermi level, and states are counted down to −12 eV, or −17 for Zr 4d and Cr 3d. A shell may have gaps between its marks, so its centre is a mean and needn't be a level. Weight in a distant band can pull a mark far out, and the centre too.", "Densities of states are of both spins, and are converged to about 5%, except beside narrow peaks and in dips. Those at the Fermi level are averaged over about 0.1 eV, so beside a steep edge they take in its tail.", "The rest of the states lies in shells that aren't named, such as most elements' outer s, or in no orbital, as between the atoms. Most metals' empty p shells aren't projected on, so their neighbours' counts and shares take in part of that weight.", "The remaining notes are on the crystal's structure and ground state.", "r²SCAN puts the magnetic metals Cr, Fe and Co too low in energy beside many of their compounds, so one that has been made can seem unstable, most of all where that element is among its competing phases.", "r²SCAN can give a metal moments that are too large, or that the real one lacks, and can choose the wrong order."], "caution": "The crystal's structure or ground state is in some doubt; see the notes after the results.", "values": {"filled_shells": {"Zr 4d": {"electrons_per_atom": 3.1, "centre_eV": -2.05, "lower_mark_eV": -4.1, "upper_mark_eV": -0.5}, "Cr 3d": {"electrons_per_atom": 5.1, "centre_eV": -1.88, "lower_mark_eV": -3.5, "upper_mark_eV": -0.5}, "Co 3d": {"electrons_per_atom": 7.7, "centre_eV": -2.49, "lower_mark_eV": -4.0, "upper_mark_eV": -0.9}}, "states_at_the_fermi_level_per_eV_per_atom": 0.81, "mean_states_per_eV_per_atom_in_ranges_from_the_fermi_level": {"−1.5 to 0 eV": 1.18, "−0.3 to 0 eV": 0.85, "0 to 0.3 eV": 0.91, "0 to 1.5 eV": 1.04}, "shares_at_the_fermi_level_percent": {"Cr 3d": 30, "Zr 4d": 29, "Co 3d": 29, "the rest": 13}, "states_at_the_fermi_level_per_eV_per_atom_of_its_element": {"Zr 4d": 0.7, "Cr 3d": 0.73, "Co 3d": 0.7}}, "structure": {"cell": {"a": 8.249, "b": 4.915, "c": 8.991}, "sites": [["Zr", "4c", 0.194, 0, 0], ["Zr", "4c", 0.3161, 0, 0.3288], ["Cr", "2a", 0, 0, 0.4966], ["Cr", "2b", 0.5, 0, 0.8278], ["Cr", "4d", 0, 0.2459, 0.2465], ["Co", "4c", 0.2545, 0, 0.6612], ["Co", "4e", 0.5, 0.2487, 0.0797]], "relaxed_in": "r²SCAN", "starting_structure": "a calculated one from the Materials Project"}, "ground_state": {"method": "r²SCAN", "program": "our DFT code", "energy_above_hull_meV_per_atom": 178, "magnetic_order": "ferrimagnetic"}, "notes_on_the_results": {"notes": ["Within 1.5 eV of the Fermi level the density of states, per eV and atom and averaged over about 0.1 eV, is highest (1.80) at the lower end of that range. Within 1.5 eV of the Fermi level it is lowest (0.79) at −0.40 eV.", "The remaining notes are on the crystal's structure and ground state.", "A non-collinear magnetic order, of which none was calculated, is likely to be lower.", "In its magnetic order, a distortion strains the crystal by up to 2.1% and shifts atoms by up to 0.05 Å, which is averaged out in the structure that is given."]}, "run_times": {"this_property": ["Our DFT code, r²SCAN single point with density of states (12 atoms, 320 k-points, 1,800-point k-mesh for the density of states, spin-polarised): 4.1 min on 16 vCPUs (AMD EPYC)."]}}